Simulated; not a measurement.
{"formula": "La2Zn2InGa", "space_group": "P3m1", "property": "optical response and colour of a metal", "method": {"name": "r²SCAN", "program": "dft", "known_error": "In our tests on 21 metals, its reflectance near 633 nm missed the measured one by 4 percentage points in the median, but by 19 to 28 in copper, TiN and AuAl₂, and in an earlier test by 38 in VN."}, "notes": ["The spectrum is that of independent particles, without local fields or spin–orbit coupling. The free electrons' damping isn't calculated, but taken as 0.1 eV. The transitions between bands are smeared by 0.1 eV, and their lifetimes, which would smooth peaks and dips, are left out.", "A reflectance is a flat surface's at normal incidence, and the colour is that of its mirror reflection in daylight. They and ε are means over polarisations. The film is free-standing and has that mean ε, and the sunlight is AM1.5G. The sphere is far smaller than the wavelength, and a value for a range is a mean over photon energy. The dip is the lowest clear local minimum from 390 to 750 nm, and its place is only rough.", "r²SCAN misplaces the f levels of La, so the transitions from or to them are unreliable."], "caution": "Some of these results are doubtful; see the notes after them.", "structure": {"cell": {"a": 4.666, "c": 7.791}, "sites": [["La", "1a", 0, 0, 0], ["La", "1a", 0, 0, 0.4853], ["Zn", "1b", "1/3", "2/3", 0.2082], ["Zn", "1c", "2/3", "1/3", 0.6947], ["In", "1b", "1/3", "2/3", 0.7682], ["Ga", "1c", "2/3", "1/3", 0.2764]], "relaxed_in": "r²SCAN", "starting_structure": "a calculated one from the Open Quantum Materials Database"}, "values": {"unscreened_plasma_energy_of_free_electrons_eV": null, "polarisation_of_plasmon_and_onset": "none, as they are those of the mean ε", "lowest_plasmon_eV": null, "interband_onset_eV": 0.36, "reflectance_percent": {"450 nm": 62, "550 nm": 54, "633 nm": 55, "650 nm": 56}, "permittivity_at_633_nm": {"ε1": 0.52, "ε2": 21}, "dip_in_reflectance": {"wavelength_nm": 540, "reflectance_percent": 54}, "interband_ε2": {"0.5 eV": 6.5, "0.75 eV": 23, "1 eV": 43, "1.25 eV": 45, "1.5 eV": 40, "2 eV": 21, "3 eV": 9.5, "5 eV": 8.1}, "colour_CIELAB": {"L*": 79, "a*": 2, "b*": -5, "C*": 6}, "sunlight_absorbed_by_an_opaque_piece_percent": 42, "daylight_through_a_10_nm_film_percent": 21, "width_of_hyperbolic_range_eV": 0.0, "absorption_of_a_small_sphere_in_water_um2_per_um3": {"400 to 700 nm": 16, "700 to 1350 nm": 3.4}, "mean_interband_ε2_from_800_to_2500_nm": 35}, "ground_state": {"method": "r²SCAN", "program": "dft", "energy_above_hull_meV_per_atom": 13, "magnetic_order": "none"}, "notes_on_the_results": {"notes": ["In this method it is a semimetal, whose few free carriers depend on how the Fermi level is smeared. Their plasma energy comes out about 1.3 eV (1.5 across c and 0.8 along c), which is too rough to count as a value, and the plasmon gets none either.", "Up to 8 eV, the mean ε₂ of the transitions between bands has local peaks of 45 at 1.3 eV and 13 at 4.4 eV. It first reaches 1 at 0.36 eV.", "At 633 nm, by axis, ε is 4.0 + 22i across c and −6.3 + 20i along c. Depending on the polarisation, it reflects 53% across c and 60% along c, a contrast of 8 points by the unrounded values.", "Between 0.5 and 5 eV, a small sphere of it in water absorbs with its most prominent peak at 3.28 eV, where its cross-section for each volume is 44 μm² per μm³ and ε is −3.2 + 6.2i for the polarisation that absorbs most. By 5 eV that cross-section has risen further, to 69. The sphere's plasmon needs ε₁ near −3.5 and a small ε₂.", "From 1.41 eV to 2.49 eV, ε₁ is negative for one polarisation and positive for another, and that is the widest of several such stretches. But to count as hyperbolic it has to be larger in size than ε₂ in both, and no such range is 0.05 eV wide. Within that stretch it comes nearest at 1.48 eV, where ε is 7.8 + 33i across c and −14 + 58i along c."]}, "run_times": {"this_property": ["r²SCAN single point with independent-particle optics (6 atoms, 450 k-points, 103 bands, k·p interpolation between the k-points): 78 s on 4 vCPUs (AMD EPYC)."]}}